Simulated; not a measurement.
{"formula": "Ti3Rh", "space_group": "Cmcm", "property": "relaxed structure and formation energy", "method": {"name": "r²SCAN", "program": "dft", "known_error": "On alloys and other crystals with few anions or none in our tests, it missed measured formation enthalpies by 0.05 eV per atom and volumes by 1.5% on average. Its competing phases and elements may have used one too. Put on one zero, their energies agreed within 0.13 meV per atom in nine of ten, but about one magnetic run in fifty ended in another state."}, "notes": ["A learned potential took the relaxation's first steps, and DFT finished it. No distortion of lower symmetry was looked for, except any that an order of spins or orbitals brings, so the crystal may be unstable against one.", "The hull is built from a list of measured and predicted phases of these elements, in the same method. Most of those were relaxed by a learned potential and then loosely by DFT, which in a few left the potential's cell as it was.", "In our tests the cohesive energies of 22 transition metals missed by 0.4 eV per atom on average, and a compound carries its elements' errors in proportion.", "The states at the Fermi level are averaged over about 0.1 eV.", "A label such as Ti1 counts that element's sites, in the structure's order.", "The formation energy is relative to ω-Ti (lower in r²SCAN than its usual form) and fcc Rh.", "r²SCAN can give a metal moments that are too large, or that the real one lacks, and can choose the wrong order."], "values": {"formation_energy_eV_per_atom": -0.468, "energy_above_hull_meV_per_atom": 32, "cohesive_energy_eV_per_atom": 5.34, "band_gap_eV": 0.0, "states_at_fermi_level_per_eV_per_atom": 0.62, "unenhanced_sommerfeld_coefficient_mJ_per_K2_per_mol_of_atoms": 1.47, "density_g_per_cm3": 6.52, "volume_Å3_per_atom": 15.7, "magnetic_order": "antiferromagnetic", "kind_of_order_is_decided_in_this_method": true, "net_moment_μB_per_formula_unit": 0.0, "dimensions_of_bonding": 3, "is_polar": false, "nearest_neighbours_Å": {"Ti–Ti": 2.66, "Ti–Rh": 2.7}, "neighbours": {"Ti1": "10 Ti at 2.66 to 2.95 Å and 4 Rh (2 at 3.20 and 2 at 3.21 Å)", "Ti2": "10 Ti at 2.66 to 3.30 Å and 4 Rh (2 at 2.70, 1 at 2.73 and 1 at 2.75 Å)", "Rh": "12 Ti (8 at 2.70 to 2.75 and 4 at 3.20 to 3.21 Å) and 2 Rh at 3.18 Å"}, "lowest_mixture_of_other_formulas": [{"formula": "Ti2Rh", "space_group": "I4/mmm", "share_of_atoms": 0.75, "formation_energy_eV_per_atom": -0.667, "structure_is_from": "the Materials Project"}, {"formula": "Ti", "share_of_atoms": 0.25}], "energy_above_that_mixture_meV_per_atom": 32}, "structure": {"cell": {"a": 6.395, "b": 8.88, "c": 4.422}, "sites": [["Ti", "4c", 0, 0.1096, 0.25], ["Ti", "8g", 0.2417, 0.3755, 0.25], ["Rh", "4c", 0, 0.6284, 0.25]], "relaxed_in": "r²SCAN", "before_relaxation": {"source": "a calculated one from the Open Quantum Materials Database", "space_group": "Cmcm", "cell": {"a": 6.351, "b": 8.859, "c": 4.423}, "sites": [["Ti", "4c", 0, 0.1031, 0.25], ["Ti", "8g", 0.2445, 0.3733, 0.25], ["Rh", "4c", 0, 0.6291, 0.25]]}}, "notes_on_the_results": {"notes": ["Another structure of this formula, one built by analogy with a form of Ti₃Ru, in space group Immm, lies 7 meV per atom below the crystal. That structure has a formation energy of −0.476 eV per atom and 15.6 Å³ per atom, and is listed with 4 atoms in its primitive cell. On its own mesh of k-points, that structure's gap is zero in r²SCAN."]}, "run_times": {"relaxation_and_ground_state": ["The learned potential PET-MAD, first guess at the structure, which DFT may not use (8 atoms): 21 s on 4 vCPUs (AMD EPYC).", "r²SCAN single point, 19 runs (8 atoms): from 10 s (240 k-points, light settings) to 47 s (256 k-points, spin-polarised, light settings) on 4 vCPUs, summing to 6.2 min.", "r²SCAN single point, 7 runs (16 atoms, spin-polarised): from 11 s (120 k-points, light settings) to 29 s (336 k-points) on 16 vCPUs (AMD EPYC), summing to 1.9 min.", "r²SCAN relaxation, 5 runs: from 8 s (8 atoms, 288 k-points, 6 steps) to 31 s (16 atoms, 336 k-points, spin-polarised, 5 steps) on 16 vCPUs (AMD EPYC), summing to 85 s.", "r²SCAN single point with band energies (16 atoms, 336 k-points, bands at 180 k-points, spin-polarised): 44 s on 16 vCPUs (AMD EPYC).", "Together these used 91 vCPU-minutes."]}}